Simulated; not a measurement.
{"film": "CoAl", "face": "CoAl(110)", "precursor": "CoCp(CO)2", "co_reactants": ["Al(CH3)3"], "abbreviations": {"CpH": "cyclopentadiene, C5H6", "Cp": "cyclopentadienyl, C5H5"}, "about": "A calculated cycle of thermal atomic layer deposition (ALD), in growth on one face of the film itself, so it says nothing of nucleation on another material. Its values are calculated, and use a measurement only where they say so. The precursor and the process may never have been tried, and volatility wasn't calculated. * marks an adsorbed species, (g) a gas and (s) a solid. Formulas show which atoms are joined, and no multiple bonds.", "caveat": "In rev-vdW-DF2's tests of this slab with Cl, CO and an adatom, a finer k-mesh than the energies' moved an energy of adsorption by up to 0.02 eV (0.8%), a wider cell (where the site was the same) by 0.006 eV (0.3%), and more held layers by 0.04 eV (1.9%), where the percentages are of those energies' mean size. The clean slab has no moment in rev-vdW-DF2, but r²SCAN+rVV10 has a magnetic state that is 41 meV an atom lower, which isn't used.", "series": ["Thermal ALD on CoAl(110) with Al(CH3)3, in which the metal's precursor changes", "Thermal ALD on CoAl(110) from CoCp(CO)2, in which the co-reactant changes", "Thermal ALD from CoCp(CO)2 and Al(CH3)3, in which the film or its face changes"], "conditions": "CoCp(CO)2 at 10 Pa for 2 s, then Al(CH3)3 at 100 Pa for 10 s, each followed by 5 s in vacuum. Single Al(CH3)3 units are in equilibrium with larger molecules, which are taken to land as such units with no barrier.", "method": {"slab": "The slab was cut from the crystal at rev-vdW-DF2's lattice (a = 2.839 Å), and is 6.2 Å thick, with its lowest 50% of atoms held and Al and Co outermost. It's the face that NiAl and RhAl have lowest in rev-vdW-DF2, and its surface energy is 5% above that of CoAl's own lowest, (210), at the middle of the film's range of chemical potentials.", "dft": "Plane-wave PAW DFT in our DFT code. Each adsorbed fragment and each step was calculated alone on a slab about 11 to 14 Å wide. Learned potentials proposed poses and paths, and rev-vdW-DF2 gave the structures and the adsorbates' harmonic vibrations. r²SCAN+rVV10, optB88-vdW and RPBE are single points on those. optB88-vdW is close kin to rev-vdW-DF2, so their agreement shows little. RPBE has no dispersion, and can leave a molecule unbound on those structures, which acts as a false barrier to its landing, so its kinetics means little for bulky precursors. r²SCAN+rVV10 would make this slab a magnet, so for states with a moment it ran without spin, and rev-vdW-DF2's change with spin was added. ", "network": "The steps were listed by rule: the loss of each ligand, the scissions of small fragments, chosen transfers of H and of ligands, and the ways to volatile products. A step outside that list may be faster. A metal complex or silane that any of our cycles doses is taken only in the pose in which it lands, even where a step makes it on the face. Some have a form that is lower by 0.2 to about 2 eV, so such a step can be far too slow. A larger ligand breaks down only by the one or two routes that a rough search with the learned potential PET-MAD found easiest, and takes H in one order. That choice matters: for one Ru precursor, adding other cycles' carbon fragments cut the growth 7 to 600 times, and the precursor's own deposition thousands of times. The co-reactant by itself runs on all this cycle's steps, which depend on the precursor's ligands, so its own deposit, and whether growth counts as self-limited, can differ greatly between cycles on one face.", "rates": "Harmonic transition-state theory, on the adsorbates' own modes less a saddle's lowest, with those under 50 cm⁻¹ raised to that, and ideal gases with their full entropy. There's no tunnelling, and equivalent paths count once. Diffusion and a molecule's landing in its adsorbed state are assumed to have no barrier. An atom joins or leaves a solid, with no barrier, as a bare adatom. On a flat face a lone one usually lies well above the solid, so the last ligand may leave more easily at a real step or island. A metal atom can also do so with one of the face's O, as at a kink, and in a further run with one halogen. Either can give etching, which may or may not be real. Where DFT's layers of a compound film's own elements, or of Al or Zn, gather into islands, atoms also pass straight between those and the solids, which can speed etching as well as growth, though a step's values are a lone adatom's. Other atoms first have to leave theirs.", "simulation": "Our own mean-field rate equations, with 15 sites a nm² and nothing fitted to measurements, ran from the clean face for up to 100 cycles. Residues can go on building up for thousands, so even a growth that isn't marked as still changing may later fall, or stop. By-products never return, one with a metal, Si or B but no C or H leaves no faster than its vapour pressure in that functional allows (where it isn't also a reactant, and the calculated solids and 100 Pa of O2 can make it up; RPBE's is often many powers of ten above the others', and can give false etching), and the face keeps its structure. In a cycle, residues stay on top and block the face, and a solid that their chemical potentials favour is only noted. The precursor was also run by itself, on the steps that all its cycles on this face share, and once more with its metal's carbides, nitrides, oxides and phosphides free to grow and one atomic layer of the film within reach. Any carbon of its own can also become graphite, with no barrier, in a third such run, and in no other. In those three its own O, and its N except on a nitride, are crowded as its other fragments are. No other solid has a surface of its own, so the model can miss the growth of an oxide that ends a real window. The cycles ended sooner only where they repeated exactly, or were very slow to integrate. Any others are marked as still changing if their deposit varied by over 5% plus 0.005 atoms a nm² in the last 30, unless they swing. A swing's mean can depend on the time steps. The metal and each calculated compound of the film's two elements can grow, with no barrier to nucleation or to mixing, though a bare metal atom reaches a compound only through its pure solid, and one atomic layer of the earlier film can react in each cycle, or in the whole of a reactant's run by itself. Many windows rest on that depth. Bare foreign adatoms that are under 1e-20 a site name no solid, unless the face also holds islands of them, or bare carbon chains.", "crowding": "A fragment's binding weakens as in DFT's layers of it, or of one with the same two or more atoms other than H, and steeply beyond the densest, which a small cell can make too sharp for a large ligand. Any other, and NH3, is raised by the layer's spreading pressure times its van der Waals footprint, and if it's volatile by at most its binding. Any attraction in DFT's layers is left out, unless single atoms gather into islands. A gas with a calculated vapour pressure counts as volatile above 1e-4 Pa, a sharp switch that can itself start or stop the growth. Only this cycle's own layers lend their curves, so another cycle on this face may crowd the same fragment differently. A molecule that may lie on top of the layer takes almost no room, so one that evaporates slowly can pile up past a layer. A metal complex's saddle is raised as its reactants are, and any other by the mean of its two sides. There are no hydrogen bonds between unlike species, so NH3 and H2O are hindered too much. In 5678 of our rev-vdW-DF2 calculations of a fragment or a saddle in a layer of another, made after this rule was chosen, the mean rise was 0.52 eV, and 0.80 eV by this rule, whose mean error was 0.50 eV (77% of the rises' mean size). 40% of those layers were of O, CO, Cl or F, and 75% on pure metals. A full layer can jam, since a step's products need their whole size in it, which can give a false lack of growth. Growth can be very sensitive to those sizes: making one residue 7% smaller cut one cycle's a hundredfold, and giving fragments that differ only in H their own sizes, in place of one, moved some onsets by over 200 K, in several functionals alike. The model also assumes that H crowds only H, that bare metal atoms crowd only each other, that a co-reactant's own O, N, halogen, Si, B, Al or Zn species crowd only each other (but for O beside a halide or oxide precursor), and that all the rest crowd each other. In DFT's layers those groups do crowd each other. The assumption stands in for a real layer's defects and for reactions on top of it, so the groups' amounts can add up to more than a real face holds. One further run has a single group. Where a layer was calculated in two cells, and its lone fragment binds more strongly in the wider one than in the narrower, that gain counts as part of the crowding here, also for the fragments that take its curve, and so isn't in the printed steps."}, "checks_against_measurements": ["This model missed our pass mark against published processes (70% of each outcome right, and temperatures within 50 K, better than guessing their median and 75% in order). So did an earlier version, whose cases guided its changes. It ran at its own doses, on flat faces, and is fitted to no case, but wasn't built blind to any. Growth counted, self-limited or not, at any temperature that the paper tried, unless one foreign solid stayed favoured. The figures are rev-vdW-DF2's. Its new cases are too few for a pass. Of 6 processes that grew the metal, it grew it in 3, but all of those are just old cases with one more dose. In 6 that grew an oxide or a nitride, it grew no metal, but nothing else either. For 7 precursors, its temperatures of decomposition were a mean 219 K from the published ones (42% of the absolute temperature; +162 K with its sign), or 120 K (23%; +40 K) if their carbon can become graphite, against 85 K for guessing their median. Many of the published ones are only upper bounds, and one is disputed. On the old cases, which are no test of the changes, it grew the metal in 19 of the 24 that did (RPBE in 4, and rev-vdW-DF2 in 2 if every adsorbate crowds every other), and wrongly in 3 of the 11 that didn't. It was off by 78 K (16%; +58 K) in 18 lowest reported temperatures of growth, against 47 K for guessing, and by 267 K (50%; +255 K) in 8 of decomposition, or 126 K (24%; +37 K) with graphite, against 86 K. Temperatures outside 50 to 650 °C count as those ends, and without graphite 9 of the 15 precursors didn't decompose below 650 °C. Most of the processes that grew the metal burn the ligands of Ru, Rh or Ir, and none confirms the model's growth from a chloride, or of a silicide or an aluminide.", "Against the tabulated enthalpies of 26 whole reactions of 12 precursors (halides, carbonyls and RuO₄), for each molecule of precursor, the mean absolute error was 1.57 eV (47% of the mean size) in rev-vdW-DF2, 1.59 (47%) in r²SCAN+rVV10, 1.94 (57%) in optB88-vdW and 1.76 (52%) in RPBE. Every one was too far uphill in every method, so the methods' spread doesn't show this error. VASP repeated three of them in all but RPBE, and was a further 0.05 to 0.36 eV uphill (2% to 13% of the error). In rev-vdW-DF2, 93 differences between them of over 0.3 eV (5.1 on average) were 15% off, and 95% had the right sign. So rev-vdW-DF2 missed our pass mark (0.5 eV and 15%). For 3 that burn two precursors' ligands, the mean absolute error was 5.53 eV (8.9% of the mean size) in rev-vdW-DF2, 4.46 (7.1%) in r²SCAN+rVV10, 5.67 (9.1%) in optB88-vdW and 4.88 (7.8%) in RPBE. So rev-vdW-DF2 missed our pass mark (the same).", "Against 15 barriers of small molecules on Ru, Rh, Ir and NiAl, derived from measurements (three are those of functionals that match molecular beams, one of them RPBE), the mean absolute error was 0.41 eV (46% of the mean size) in rev-vdW-DF2, 0.50 (55%) in r²SCAN+rVV10, 0.35 (39%) in optB88-vdW and 0.16 (18%) in RPBE. On average rev-vdW-DF2 put the 7 from the gas 0.56 eV (77%) too low, the 5 splittings on the surface 0.29 eV (31%) too low and the 3 recombinations 0.28 eV (22%) too high. In rev-vdW-DF2, 29 differences between them of over 0.2 eV (0.87 on average) were 58% off, and 86% had the right sign. So rev-vdW-DF2 missed our pass mark (0.2 eV and 25%, with differences under 50% off and 85% right in sign). RPBE met it. Trends between faces are barely tested. No measured case had a halogen, a precursor or a large ligand, or was on Mo or a silicide.", "Against 9 binding energies of H, O and small molecules on Ru, Rh and Ir, derived from measurements, the mean absolute error was 0.33 eV (29% of the mean size) in rev-vdW-DF2, 0.49 (43%) in r²SCAN+rVV10, 0.33 (29%) in optB88-vdW and 0.29 (25%) in RPBE. In rev-vdW-DF2, all of them were too strong. RPBE's error is mostly that of NH₃ and two alkanes, which it binds too weakly or not at all. In rev-vdW-DF2, 7 differences between them of over 0.2 eV (0.61 on average) were 25% off, and 100% had the right sign. So rev-vdW-DF2 missed our pass mark (0.2 eV and 25%, with differences under 50% off and 85% right in sign). Trends between faces are barely tested. No measured case had a halogen, a precursor or a large ligand, or was on Mo or a compound."], "this_network": {"fragments": 69, "steps": {"with a saddle": 92, "with no saddle on their lowest proposed path": 4, "with an estimated top": 2}, "layers": 15}, "how_steps_are_given": "Each functional's list is the reaction energy and the barrier (electronic, in eV), and log10 of the rate constant per second at 200, 300 and 400 °C. All are for the bare face, and count from reactants that lie apart, so crowding changes them. A rate is the constant times each reactant's coverage, and a landing's is for one site at its dose's pressure. The bonds and the prefactor are rev-vdW-DF2's, and the prefactor goes with the electronic barrier at 300 °C. The lists of fastest steps rank only scissions, chosen transfers and desorption, and not additions or most other reverse steps, which may be faster.", "cycle": {"simulation": "rev-vdW-DF2's at 400 °C", "outcome": "no growth of CoAl, with solid C favoured", "route": "A closed route for one unit of film, which doesn't run at any useful rate. It's pieced together from the commonest steps in any of that simulation's cycles, with a preference for taking up a co-reactant and for ordinary by-products. It builds more of a large ligand than it takes up, by running that ligand's breakdown backwards. That is unlikely to be real, as the listed steps can make few other large molecules.", "net": {"reaction": "CoCp(CO)2(g) + 16/7 Al(CH3)3(g) → CoAl(s) + 9/7 Al(CH3)2Cp(g) + 2 CO(g) + 20/7 CH4(g)", "electronic energy, and free energy at 200, 300 and 400 °C with each gas at 1 bar, in eV": {"rev-vdW-DF2": [-0.99, -2.35, -2.62, -2.89], "r²SCAN+rVV10": [-1.0, -2.36, -2.63, -2.89], "optB88-vdW": [-0.89, -2.25, -2.52, -2.78], "RPBE": [-0.9, -2.26, -2.53, -2.79]}, "agreement": "The functionals agree on the sign at 300 °C, where they differ by up to 0.11 eV, or 4% of its mean size.", "by_other_methods": {"about": "Enthalpy at 298 K, partly from measurement. The gases and the solid's free atoms are in each method, in Gaussians, with rev-vdW-DF2's vibrations. The atoms condense by their elements' measured enthalpies of sublimation (CRC Handbook, 2000), and a compound forms from its elements in rev-vdW-DF2. It has no spin–orbit coupling, whose lowering of a heavy atom would put deposition further downhill. No rate or simulation uses it. Against the tabulated enthalpies of 12 reductions of gaseous halides and oxides by H₂, the mean absolute error was 0.46 eV (20% of the mean size) in ωB97M-V, 0.55 (23%) in ωB97M(2) and 0.35 (15%) in CCSD(T). So ωB97M-V missed our pass mark (0.5 eV and 15%). On the 26 reactions by which the slabs' methods were checked, the mean absolute error was 0.72 eV (21% of the mean size) in ωB97M-V, 0.85 (25%) in ωB97M(2) and 0.32 (9.4%) in CCSD(T). On the 3 that burn ligands, the mean absolute error was 1.68 eV (2.7% of the mean size) in ωB97M-V, 1.68 (2.7%) in ωB97M(2) and 0.32 (2.1%) in CCSD(T) (on the 1 that gave a value). No scored case had Rh or Ir. The double hybrid ωB97M(2) can break down on Ni and Co complexes: it gives 4.0 eV for Ni(CO)4 → Ni + 4 CO, over twice CCSD(T)'s 1.9. No scored case had Co.", "enthalpy_at_25_°C_eV": {"ωB97M-V": -2.58, "ωB97M(2)": 0.46}}}, "doses": [{"dose": "CoCp(CO)2", "sum": "9/7 CoAl(s) + CoCp(CO)2(g) + 2/7 CCHCHCHC* + 4/7 H* → 16/7 Co(s) + 9/7 Al(Cp)* + 2 CO(g)", "steps": [{"step": "CoCp(CO)2(g) → CoCp(CO)2*", "rev-vdW-DF2": [-2.89, 0.0, 3.8, 3.7, 3.7], "r²SCAN+rVV10": [-3.22, 0.0, 3.8, 3.7, 3.7], "optB88-vdW": [-2.83, 0.0, 3.8, 3.7, 3.7], "RPBE": [-1.26, 0.0, 3.8, 3.7, 3.7]}, {"step": "CoCp(CO)2* → CoCp(CO)* + CO*", "rev-vdW-DF2": [-0.75, 0.03, 11.9, 11.9, 12.0], "r²SCAN+rVV10": [-0.96, 0.0, 12.3, 12.2, 12.2], "optB88-vdW": [-0.72, 0.02, 12.0, 12.0, 12.1], "RPBE": [-0.81, 0.04, 11.8, 11.9, 11.9], "bonds_at_the_saddle": "Co–C 2.32 Å", "log10_prefactor": 12.2}, {"step": "CoCp(CO)* → Co(Cp)* + CO*", "rev-vdW-DF2": [-0.31, 0.22, 11.0, 11.5, 11.8], "r²SCAN+rVV10": [-0.21, 0.28, 10.3, 10.9, 11.3], "optB88-vdW": [-0.36, 0.17, 11.5, 11.8, 12.1], "RPBE": [-0.76, 0.0, 13.0, 13.1, 13.1], "bonds_at_the_saddle": "Co–C 2.48 Å", "log10_prefactor": 13.4}, {"step": "Co(Cp)* → Co* + (Cp)*", "note": "Its top is the highest of several saddles.", "rev-vdW-DF2": [0.71, 1.34, -1.1, 1.3, 2.9], "r²SCAN+rVV10": [-2.6, 0.0, 1.8], "optB88-vdW": [0.83, 1.39, -1.6, 0.9, 2.6], "RPBE": [1.63, -4.1, -1.2, 0.8], "bonds_at_the_saddle": "Co–C 2.05 Å", "log10_prefactor": 13.1}, {"step": "CCHCHCHC* → cyclo[CCCHCHCH]*", "times": "2/7", "rev-vdW-DF2": [1.17, 1.66, -4.7, -1.6, 0.5], "r²SCAN+rVV10": [1.2, 1.76, -5.7, -2.5, -0.2], "optB88-vdW": [1.6, -4.0, -1.1, 1.0], "RPBE": [1.21, 1.76, -5.7, -2.5, -0.2], "bonds_at_the_saddle": "C–C 2.10 Å", "log10_prefactor": 13.0}, {"step": "cyclo[CCCHCHCH]* + H* → cyclo[CCHCHCHCH]*", "times": "2/7", "rev-vdW-DF2": [0.44, 0.87, 3.4, 5.1, 6.2], "r²SCAN+rVV10": [0.65, 0.93, 2.8, 4.6, 5.8], "optB88-vdW": [0.42, 0.88, 3.3, 5.0, 6.2], "RPBE": [0.54, 0.86, 3.6, 5.2, 6.3], "bonds_at_the_saddle": "C–H 1.50 Å", "log10_prefactor": 12.7}, {"step": "cyclo[CCHCHCHCH]* + H* → (Cp)*", "times": "2/7", "rev-vdW-DF2": [-0.2, 0.58, 6.9, 8.0, 8.8], "r²SCAN+rVV10": [-0.3, 0.56, 7.0, 8.1, 8.9], "optB88-vdW": [-0.15, 0.6, 6.7, 7.8, 8.6], "RPBE": [-0.2, 0.46, 8.2, 9.0, 9.7], "bonds_at_the_saddle": "C–H 1.69 Å", "log10_prefactor": 13.1}, {"step": "CO* → CO(g)", "times": "2", "rev-vdW-DF2": [2.3, 2.3, -7.9, -3.8, -0.9], "r²SCAN+rVV10": [2.53, 2.53, -10.3, -5.8, -2.6], "optB88-vdW": [2.23, 2.23, -7.1, -3.2, -0.4], "RPBE": [1.9, 1.9, -3.6, -0.3, 2.1], "log10_prefactor": 16.4}, {"step": "Co* → Co(s)", "note": "r²SCAN+rVV10's energy is left out, since the adatom's borrowed change with spin wouldn't cancel against the solid's own. That functional's simulation still uses it.", "reaction_energy_eV": {"rev-vdW-DF2": -0.96, "optB88-vdW": -0.91, "RPBE": -0.7}}, {"step": "CoAl(s) → Co(s) + Al*", "times": "9/7", "reaction_energy_eV": {"rev-vdW-DF2": 0.65, "r²SCAN+rVV10": 0.53, "optB88-vdW": 0.62, "RPBE": 0.77}}, {"step": "Al* + (Cp)* → Al(Cp)*", "times": "9/7", "rev-vdW-DF2": [-0.36, 0.61, 7.0, 8.1, 8.9], "r²SCAN+rVV10": [-0.35, 0.75, 5.6, 7.0, 7.9], "optB88-vdW": [-0.53, 0.49, 8.3, 9.2, 9.8], "RPBE": [-1.15, 0.39, 9.3, 10.1, 10.6], "bonds_at_the_saddle": "Al–C 2.56 Å", "log10_prefactor": 13.5}]}, {"dose": "Al(CH3)3", "sum": "16/7 Co(s) + 9/7 Al(Cp)* + 16/7 Al(CH3)3(g) → 16/7 CoAl(s) + 9/7 Al(CH3)2Cp(g) + 2/7 CCHCHCHC* + 20/7 CH4(g) + 4/7 H*", "steps": [{"step": "Al(CH3)3(g) → Al(CH3)3*", "times": "16/7", "rev-vdW-DF2": [-1.33, 0.0, 5.0, 4.9, 4.9], "r²SCAN+rVV10": [-1.7, 0.0, 5.0, 4.9, 4.9], "optB88-vdW": [-1.21, 0.0, 5.0, 4.9, 4.9], "RPBE": [-0.18, 0.0, 0.6, 0.4, 0.4]}, {"step": "Al(CH3)3* → Al(CH3)2* + CH3*, with no saddle by assumption", "times": "16/7", "note": "Many starts of Al(CH3)3* fell apart as they relaxed on the learned potential PET-MAD, so the simulation lets it split and rejoin with no saddle, beside any path that has one. DFT didn't test that.", "reaction_energy_eV": {"rev-vdW-DF2": -0.59, "r²SCAN+rVV10": -0.49, "optB88-vdW": -0.59, "RPBE": -0.69}}, {"step": "Al(CH3)2* → Al(CH3)* + CH3*", "times": "16/7", "note": "Its lowest proposed path had no saddle. Any further barrier is the height of a pose on that path over the lowest one.", "rev-vdW-DF2": [-0.71, 0.0, 13.0, 12.8, 12.6], "r²SCAN+rVV10": [-0.95, 0.0, 13.0, 13.1, 13.1], "optB88-vdW": [-0.56, 0.0, 12.2, 12.0, 11.9], "RPBE": [-0.51, 0.0, 11.5, 11.5, 11.5], "log10_prefactor": 12.8}, {"step": "Al(Cp)* + CH3* → Al(CH3)(Cp)*", "times": "9/7", "rev-vdW-DF2": [-0.29, 0.75, 3.4, 4.6, 5.5], "r²SCAN+rVV10": [-0.34, 0.75, 3.4, 4.6, 5.5], "optB88-vdW": [-0.21, 0.9, 1.8, 3.3, 4.4], "RPBE": [0.19, 1.56, -5.2, -2.5, -0.5], "bonds_at_the_saddle": "Al–C 2.47 Å", "log10_prefactor": 11.2}, {"step": "Al(CH3)(Cp)* + CH3* → Al(CH3)2(Cp)*", "times": "9/7", "note": "Its lowest proposed path had no saddle. Any further barrier is the height of a pose on that path over the lowest one.", "rev-vdW-DF2": [1.4, 1.4, -2.0, 0.7, 2.6], "r²SCAN+rVV10": [1.51, 1.58, -3.5, -0.6, 1.5], "optB88-vdW": [1.39, 1.39, -1.8, 0.8, 2.7], "RPBE": [1.49, 1.49, -2.9, -0.1, 1.9], "log10_prefactor": 13.0}, {"step": "Al(CH3)2(Cp)* → Al(CH3)2Cp(g)", "times": "9/7", "rev-vdW-DF2": [1.9, 1.9, -0.1, 3.5, 6.0], "r²SCAN+rVV10": [2.41, 2.41, -5.5, -1.0, 2.2], "optB88-vdW": [1.55, 1.55, 3.6, 6.5, 8.6], "RPBE": [-0.13, 0.0, 13.0, 13.1, 13.1], "log10_prefactor": 20.2}, {"step": "CH3* → CH2* + H*", "times": "10/7", "rev-vdW-DF2": [-0.11, 0.39, 9.9, 10.5, 10.9], "r²SCAN+rVV10": [-0.19, 0.43, 9.5, 10.2, 10.6], "optB88-vdW": [-0.01, 0.43, 9.4, 10.1, 10.6], "RPBE": [-0.02, 0.44, 9.4, 10.1, 10.5], "bonds_at_the_saddle": "C–H 1.72 Å", "log10_prefactor": 13.9}, {"step": "CH2* → CH* + H*", "times": "10/7", "rev-vdW-DF2": [-0.65, 0.05, 12.9, 12.9, 12.9], "r²SCAN+rVV10": [-0.65, 0.06, 12.8, 12.8, 12.9], "optB88-vdW": [-0.65, 0.06, 12.7, 12.8, 12.8], "RPBE": [-0.62, 0.06, 12.8, 12.8, 12.9], "bonds_at_the_saddle": "C–H 1.50 Å", "log10_prefactor": 13.3}, {"step": "CH* → C* + H*", "times": "8/7", "rev-vdW-DF2": [-0.14, 0.9, 4.3, 5.9, 6.9], "r²SCAN+rVV10": [-0.25, 4.9, 6.3, 7.3], "optB88-vdW": [-0.1, 0.95, 3.8, 5.4, 6.6], "RPBE": [0.11, 1.14, 1.8, 3.8, 5.2], "bonds_at_the_saddle": "C–H 1.53 Å", "log10_prefactor": 13.8}, {"step": "Al(CH3)* + H* → Al* + CH4*", "times": "16/7", "rev-vdW-DF2": [0.99, -9.5, -5.6, -2.9], "r²SCAN+rVV10": [1.19, 2.15, -10.4, -6.4, -3.6], "optB88-vdW": [0.93, 2.09, -9.8, -6.0, -3.2], "RPBE": [0.94, 2.12, -10.1, -6.2, -3.4], "bonds_at_the_saddle": "Al–C 2.16 Å, C–H 1.42 Å", "log10_prefactor": 12.5}, {"step": "CH3* + H* → CH4*", "times": "4/7", "rev-vdW-DF2": [0.46, 1.06, 2.0, 4.1, 5.6], "r²SCAN+rVV10": [0.7, 1.21, 0.3, 2.7, 4.4], "optB88-vdW": [0.29, 1.0, 2.6, 4.6, 6.0], "RPBE": [-0.03, 0.9, 3.7, 5.5, 6.7], "bonds_at_the_saddle": "C–H 1.51 Å", "log10_prefactor": 13.4}, {"step": "CH4* → CH4(g)", "times": "20/7", "rev-vdW-DF2": [0.12, 0.12, 11.6, 11.6, 11.6], "r²SCAN+rVV10": [0.13, 0.13, 11.5, 11.5, 11.5], "optB88-vdW": [0.15, 0.15, 11.2, 11.3, 11.3], "RPBE": [-0.05, 0.0, 13.0, 13.1, 12.8], "log10_prefactor": 12.6}, {"step": "Co(s) + Al* → CoAl(s)", "times": "16/7", "reaction_energy_eV": {"rev-vdW-DF2": -0.65, "r²SCAN+rVV10": -0.53, "optB88-vdW": -0.62, "RPBE": -0.77}}, {"step": "CH* + C* → CHC*", "times": "2/7", "rev-vdW-DF2": [0.08, 1.62, -4.4, -1.3, 0.8], "r²SCAN+rVV10": [0.19, 1.71, -5.3, -2.1, 0.1], "optB88-vdW": [0.01, 1.56, -3.7, -0.8, 1.2], "RPBE": [-0.04, 1.66, -4.7, -1.6, 0.5], "bonds_at_the_saddle": "C–C 2.00 Å", "log10_prefactor": 12.9}, {"step": "2 C* → C2*", "times": "2/7", "rev-vdW-DF2": [0.5, 1.68, -4.3, -1.2, 1.0], "r²SCAN+rVV10": [0.77, 1.94, -7.0, -3.5, -1.0], "optB88-vdW": [0.38, 1.67, -4.2, -1.1, 1.1], "RPBE": [0.2, 1.73, -4.9, -1.7, 0.6], "bonds_at_the_saddle": "C–C 2.00 Å", "log10_prefactor": 13.6}, {"step": "C2* + C* → CCC*", "times": "2/7", "rev-vdW-DF2": [0.07, 1.26, -0.4, 1.9, 3.5], "r²SCAN+rVV10": [0.11, 1.25, -0.3, 2.0, 3.6], "optB88-vdW": [0.14, 1.34, -1.2, 1.3, 3.0], "RPBE": [-0.18, 1.23, -0.1, 2.1, 3.7], "bonds_at_the_saddle": "C–C 1.86 Å", "log10_prefactor": 13.0}, {"step": "CCC* + H* → CHCC*", "times": "2/7", "rev-vdW-DF2": [0.13, 0.81, 4.2, 5.8, 6.8], "r²SCAN+rVV10": [0.19, 0.9, 3.3, 5.0, 6.2], "optB88-vdW": [0.05, 0.8, 4.3, 5.9, 6.9], "RPBE": [0.15, 0.84, 4.0, 5.5, 6.6], "bonds_at_the_saddle": "C–H 1.68 Å", "log10_prefactor": 12.9}, {"step": "CHCC* + CHC* → CCHCHCC*", "times": "2/7", "rev-vdW-DF2": [-1.02, 0.64, 6.1, 7.3, 8.2], "r²SCAN+rVV10": [-0.87, 0.65, 5.9, 7.1, 8.0], "optB88-vdW": [-1.03, 0.69, 5.5, 6.8, 7.7], "RPBE": [-1.35, 0.55, 7.1, 8.1, 8.8], "bonds_at_the_saddle": "C–C 2.17 Å", "log10_prefactor": 12.9}, {"step": "CCHCHCC* + H* → CCHCHCHC*", "times": "2/7", "rev-vdW-DF2": [-0.36, 1.47, -3.0, -0.3, 1.6], "r²SCAN+rVV10": [-0.25, 1.53, -3.7, -0.9, 1.1], "optB88-vdW": [-0.44, 1.49, -3.2, -0.5, 1.4], "RPBE": [-0.56, 1.52, -3.5, -0.7, 1.2], "bonds_at_the_saddle": "C–H 1.55 Å", "log10_prefactor": 12.6}]}]}, "competing_reactions": {"fastest_steps_of_each_reactant_and_ligand": {"CoCp(CO)2*": [{"step": "CoCp(CO)2* → Co(cyclo[CCHCHCHCH])(CO)2* + H*", "rev-vdW-DF2": [-0.42, 0.25, 12.1, 12.2, 12.3], "r²SCAN+rVV10": [-0.61, 0.08, 13.0, 13.1, 13.1], "optB88-vdW": [-0.24, 0.45, 10.0, 10.4, 10.8], "RPBE": [-0.07, 0.6, 8.3, 9.1, 9.6], "bonds_at_the_saddle": "C–H 1.53 Å", "log10_prefactor": 14.4}, {"step": "CoCp(CO)2* → CoCp(CO)* + CO*", "values": "as above"}, {"step": "CoCp(CO)2* → Co(CO)2* + (Cp)*", "note": "Its top is the highest of several saddles. In DFT further bonds parted beyond its top.", "rev-vdW-DF2": [0.04, 0.75, 5.2, 6.5, 7.4], "r²SCAN+rVV10": [0.0, 0.72, 5.6, 6.8, 7.6], "optB88-vdW": [0.19, 4.2, 5.7, 6.7], "RPBE": [0.23, 2.8, 4.5, 5.7], "bonds_at_the_saddle": "Co–C 4.26 Å", "log10_prefactor": 13.1}, {"step": "CoCp(CO)2* → CoCp(CO)2(g)", "rev-vdW-DF2": [2.89, 2.89, -11.8, -6.5, -2.9], "r²SCAN+rVV10": [3.22, 3.22, -15.3, -9.4, -5.3], "optB88-vdW": [2.83, 2.83, -11.1, -6.0, -2.4], "RPBE": [1.26, 1.26, 5.6, 7.8, 9.3], "log10_prefactor": 18.9}], "Al(CH3)3*": [{"step": "Al(CH3)3* → Al(CH3)2* + CH3*", "note": "Its top is the highest of several saddles.", "rev-vdW-DF2": [-0.59, 0.06, 11.9, 12.0, 12.0], "r²SCAN+rVV10": [-0.49, 0.08, 11.6, 11.8, 11.8], "optB88-vdW": [-0.59, 0.08, 11.6, 11.7, 11.8], "RPBE": [-0.69, 0.09, 11.5, 11.7, 11.8], "bonds_at_the_saddle": "Al–C 2.30 Å", "log10_prefactor": 12.5}, {"step": "Al(CH3)3* → Al(CH3)3(g)", "rev-vdW-DF2": [1.33, 1.33, 5.2, 7.5, 9.0], "r²SCAN+rVV10": [1.7, 1.7, 1.2, 4.2, 6.3], "optB88-vdW": [1.21, 1.21, 6.4, 8.5, 9.9], "RPBE": [0.18, 0.18, 13.0, 13.1, 13.1], "log10_prefactor": 19.1}], "(Cp)*": [{"step": "(Cp)* → cyclo[CCHCHCHCH]* + H*", "rev-vdW-DF2": [0.2, 0.78, 6.6, 7.9, 8.8], "r²SCAN+rVV10": [0.3, 0.87, 5.7, 7.1, 8.1], "optB88-vdW": [0.15, 0.74, 7.0, 8.2, 9.1], "RPBE": [0.2, 0.66, 7.9, 8.9, 9.7], "bonds_at_the_saddle": "C–H 1.69 Å", "log10_prefactor": 14.7}], "CO*": [{"step": "CO* → CO(g)", "values": "as above"}, {"step": "CO* → C* + O*", "rev-vdW-DF2": [0.25, 1.95, -8.1, -4.6, -2.2], "r²SCAN+rVV10": [0.12, 2.02, -9.0, -5.3, -2.8], "optB88-vdW": [0.19, 1.94, -8.1, -4.6, -2.2], "RPBE": [0.82, 2.34, -12.3, -8.1, -5.1], "bonds_at_the_saddle": "C–O 1.75 Å", "log10_prefactor": 12.5}], "CH3*": [{"step": "CH3* → CH2* + H*", "values": "as above"}, {"step": "CH3* → CH3(g)", "rev-vdW-DF2": [2.3, 2.3, -7.2, -3.0, -0.2], "r²SCAN+rVV10": [2.32, 2.32, -7.3, -3.2, -0.3], "optB88-vdW": [2.18, 2.18, -5.8, -1.9, 0.8], "RPBE": [1.69, 1.69, -0.7, 2.3, 4.4], "log10_prefactor": 17.2}]}, "the_precursor_alone": {"about": "One dose and purge of the precursor on the clean face at 400 °C, in rev-vdW-DF2's simulation.", "gases_given_off_less_taken_up_per_nm2": {"CO(g)": 8.9, "H2(g)": 6.6, "CoCp(CO)2(g)": -4.4}, "left_on_each_nm2": {"CCHCHCC*": 4.4, "Co*": 0.3}, "one_of_its_routes": "CoCp(CO)2(g) → Co(s) + CCHCHCC* + 2 CO(g) + 3/2 H2(g)", "steps": [{"step": "CoCp(CO)2(g) → CoCp(CO)2*", "values": "as above"}, {"step": "CoCp(CO)2* → CoCp(CO)* + CO*", "values": "as above"}, {"step": "CoCp(CO)* → Co(Cp)* + CO*", "values": "as above"}, {"step": "Co(Cp)* → Co(cyclo[CCHCHCHCH])* + H*", "rev-vdW-DF2": [0.32, 1.04, 2.7, 4.3, 5.5], "r²SCAN+rVV10": [0.18, 1.01, 3.0, 4.6, 5.7], "optB88-vdW": [0.46, 1.2, 0.9, 2.9, 4.3], "RPBE": [0.63, 1.37, -0.8, 1.5, 3.0], "bonds_at_the_saddle": "C–H 1.55 Å", "log10_prefactor": 13.5}, {"step": "Co(cyclo[CCHCHCHCH])* → Co* + cyclo[CCHCHCHCH]*", "rev-vdW-DF2": [0.59, 0.78, 5.4, 6.8, 7.7], "r²SCAN+rVV10": [1.8, 3.8, 5.2], "optB88-vdW": [0.52, 0.71, 6.2, 7.4, 8.3], "RPBE": [0.69, 0.83, 4.8, 6.3, 7.4], "bonds_at_the_saddle": "Co–C 2.81 Å", "log10_prefactor": 13.6}, {"step": "cyclo[CCHCHCHCH]* → cyclo[CCCHCHCH]* + H*", "rev-vdW-DF2": [-0.44, 0.43, 9.9, 10.5, 10.9], "r²SCAN+rVV10": [-0.65, 0.28, 11.4, 11.8, 12.0], "optB88-vdW": [-0.42, 0.46, 9.5, 10.2, 10.7], "RPBE": [-0.54, 0.31, 11.1, 11.5, 11.8], "bonds_at_the_saddle": "C–H 1.50 Å", "log10_prefactor": 14.3}, {"step": "cyclo[CCCHCHCH]* → CCHCHCHC*", "rev-vdW-DF2": [-1.17, 0.49, 8.0, 8.8, 9.5], "r²SCAN+rVV10": [-1.2, 0.56, 7.2, 8.2, 8.9], "optB88-vdW": [0.48, 8.1, 8.9, 9.5], "RPBE": [-1.21, 0.55, 7.4, 8.3, 9.0], "bonds_at_the_saddle": "C–C 2.10 Å", "log10_prefactor": 13.2}, {"step": "CCHCHCHC* → CCHCHCC* + H*", "rev-vdW-DF2": [0.36, 1.83, -4.7, -1.6, 0.6], "r²SCAN+rVV10": [0.25, 1.78, -4.2, -1.1, 1.0], "optB88-vdW": [0.44, 1.93, -5.7, -2.4, -0.1], "RPBE": [0.56, 2.08, -7.3, -3.7, -1.2], "bonds_at_the_saddle": "C–H 1.55 Å", "log10_prefactor": 14.5}, {"step": "CO* → CO(g)", "times": "2", "values": "as above"}, {"step": "2 H* → H2*, with no saddle by assumption", "times": "3/2", "note": "Many starts of H2* fell apart as they relaxed on the learned potential PET-MAD, so the simulation lets it split and rejoin with no saddle, beside any path that has one. DFT didn't test that.", "reaction_energy_eV": {"rev-vdW-DF2": 1.43, "r²SCAN+rVV10": 1.67, "optB88-vdW": 1.3, "RPBE": 1.2}}, {"step": "H2* → H2(g)", "times": "3/2", "rev-vdW-DF2": [0.04, 0.04, 11.6, 11.5, 11.4], "r²SCAN+rVV10": [0.04, 0.04, 11.7, 11.6, 11.5], "optB88-vdW": [0.05, 0.05, 11.5, 11.4, 11.3], "RPBE": [0.0, 0.0, 12.1, 11.9, 11.8], "log10_prefactor": 11.9}, {"step": "Co* → Co(s)", "values": "as above"}]}, "by_thermodynamics": {"about": "Each reactant's most favourable overall reaction by itself or with the film, whatever its rate, among the calculated solids and this network's gases, by rev-vdW-DF2's free energy at 300 °C.", "CoCp(CO)2": {"reaction": "4/3 CoAl(s) + CoCp(CO)2(g) → 2/3 Al2O3(s) + 7/3 Co(s) + 23/4 C(s) + 5/4 CH4(g)", "electronic energy, and free energy at 200, 300 and 400 °C with each gas at 1 bar, in eV": {"rev-vdW-DF2": [-8.32, -7.83, -7.73, -7.62], "r²SCAN+rVV10": [-9.39, -8.9, -8.8, -8.69], "optB88-vdW": [-8.74, -8.26, -8.15, -8.04], "RPBE": [-6.09, -5.61, -5.51, -5.4]}, "agreement": "The functionals agree on the sign at 300 °C, where they differ by up to 3.29 eV, or 44% of its mean size."}, "Al(CH3)3": {"reaction": "Al(CH3)3(g) → 1/4 Al4C3(s) + 9/4 CH4(g)", "electronic energy, and free energy at 200, 300 and 400 °C with each gas at 1 bar, in eV": {"rev-vdW-DF2": [-1.58, -1.92, -1.98, -2.05], "r²SCAN+rVV10": [-1.71, -2.04, -2.11, -2.17], "optB88-vdW": [-1.54, -1.87, -1.94, -2.01], "RPBE": [-1.28, -1.62, -1.69, -1.75]}, "agreement": "The functionals agree on the sign at 300 °C, where they differ by up to 0.42 eV, or 22% of its mean size."}}, "decomposition_in_the_gas": {"method": "Single points in Gaussian bases in our DFT code, on PBE0-D3(BJ) structures, for the single steps that a search with the learned potential OrbMol-v2 found likeliest. Saddles have transition-state theory's rates, and bonds that break without one a ceiling, from rejoining at every collision. The rates are for 10 Pa of the vapour in 100 Pa of N2, and are forward ones alone, so less is lost where the products rejoin. Surfaces, chains and routes of several steps aren't counted, and can be far faster. Against 5 measured rates of silanes' and aluminium alkyls' eliminations at high pressure, the rates were off by a mean factor of 18.1 in ωB97M-V, 19.8 in PBE0-D3(BJ) and 86.0 in r²SCAN-D4. As free-energy barriers, in ωB97M-V, 8 differences between them of over 0.2 eV (0.68 on average) were 29% off, and 100% had the right sign. So ωB97M-V missed our pass mark (tenfold, with differences under 50% off and 85% right in sign). No transition metal's rate was checked, nor the slowing at low pressure. These rates aren't in the simulation.", "CoCp(CO)2": {"fastest_at_400_°C": "CoCp(CO)2 → CoCp(CO) + CO", "doubts": ["Some of these results are doubtful; see the notes after them."], "log10 of a ceiling on the calculated channels' forward rate per second at 200, 300 and 400 °C": {"ωB97M-V": [4.1, 5.4, 6.0], "PBE0-D3(BJ)": [2.8, 4.5, 5.5], "r²SCAN-D4": [-2.6, 1.0, 3.4], "ωB97M(2)": [-14.5, -8.8, -4.8], "CCSD(T)": [-1.1, 2.2, 4.2]}, "notes_on_the_results": {"doubts": ["The fastest channel, CoCp(CO)2 → CoCp(CO) + CO, needs a change of spin, so its real rate may be lower by many powers of ten.", "ωB97M-V's energy of CoCp(CO)2 → CoCp(CO) + CO is 66 kJ/mol below CCSD(T)'s 187 (both electronic), so the main value is unsure.", "The energy of CoCp(CO)2 → CoCp(CO) + CO by ωB97M(2) lies 108 kJ/mol outside the other functionals' 121 to 201 (all electronic). Either side may be wrong."]}}, "Al(CH3)3": {"fastest_at_400_°C": "Al(CH3)3 → Al(CH3)2 + CH3", "log10 of a ceiling on the calculated channels' forward rate per second at 200, 300 and 400 °C": {"ωB97M-V": [-21.6, -14.8, -9.9], "PBE0-D3(BJ)": [-18.9, -12.6, -8.1], "r²SCAN-D4": [-17.6, -11.4, -7.1], "ωB97M(2)": [-21.1, -14.3, -9.6], "CCSD(T)": [-20.3, -13.7, -9.0]}}}}, "simulated_growth": {"about": "Simulated every 25 °C. Growth is the metal's atoms a nm² in the last cycle, and counts from 0.15. It's unlimited, as in chemical vapour deposition, if it's over 30 or if a dose of the precursor by itself still deposits over a quarter as much after 200 to 1,900 s of it, on the shared steps, which lack any traps or routes that this cycle's add. That deposit may then still be changing, by tenfold or more. What one reactant deposits otherwise is named at about that share, and etching is a net loss of the metal. Such rates assume an endless supply of gas. Self-limited growth needn't be saturated, since the cycle may clear the residues that stop a reactant by itself. A window is where growth is self-limited, the metal's share of the deposit is within 9 at.% of the film's, the precursor doesn't go on depositing with its residues, and no foreign solid is named. One is named only if it's favoured at the end of every dose (in unlimited growth, of the precursor's), among the elements and the incomplete set of compounds, nearly all binary, that were calculated. The face also has to hold over one atom a nm² of each of its foreign elements, even if only in whole ligands, so a solid may be favoured within a window too. Of several, the one that gains most for each of its atoms is named, though another may be more stable. All four functionals put every checked deposition from a halide, a carbonyl or RuO4 too far uphill, by about half of its enthalpy's mean size, so a lack of growth, or etching, may be false even where they agree.", "doubt": "The precursor's carbon has no sink in the model's main runs, so any that stays shuts the face, and limits the growth by assumption. A lack of deposition by the precursor alone, or a window's upper end, is therefore no sign that it's stable. In the other limit, if its carbon can also become graphite with no barrier, which may be too easy, the precursor alone first goes on depositing at 350 °C in rev-vdW-DF2. Only bare C atoms and chains become graphite, so any other fragments can jam the face, and delay that by over 100 K.", "rev-vdW-DF2": {"outcomes": {"50 to 650 °C": "no growth of CoAl, with solid C favoured"}, "°C": [100, 150, 200, 250, 300, 350, 400], "Co in a cycle": [0, 0, 0, 0, 0, 0, 0], "Al in a cycle": [0, 0, 0, 0, 0, 0, 0], "Co from the precursor alone, with no sink for its carbon": [0, 0, 0, 0, 0, 0, 0], "Co from the precursor alone, if its residues can form solids, and its carbon graphite, with no barrier": [0, 0, 0, 0, 0, 0.34, 4.4], "C left in broken ligands by its first dose": [12, 12, 15, 22, 22, 22, 22], "at_400_°C_where_the_cycles_give_no_growth": {"left_on_each_nm2": {"Al(CH3)*": 5.5, "CCHCHCC*": 4.4, "CCC*": 0.42, "Co*": 0.29}, "most_limiting_step": "The face is still slowly filling with C, of which the doses remove less than they bring."}}, "r²SCAN+rVV10": {"outcomes": {"50 to 650 °C": "no growth of CoAl, with solid C favoured"}, "°C": [100, 150, 200, 250, 300, 350, 400], "Co in a cycle": [0, 0, 0, 0, 0, 0, 0], "Al in a cycle": [0, 0, 0, 0, 0, 0, 0], "Co from the precursor alone, with no sink for its carbon": [0, 0, 0, 0, 0, 0, 0], "Co from the precursor alone, if its residues can form solids, and its carbon graphite, with no barrier": [0, 0, 0, 0, 0, 4.4, 4.5], "C left in broken ligands by its first dose": [12, 11, 12, 15, 22, 22, 22], "at_400_°C_where_the_cycles_give_no_growth": {"left_on_each_nm2": {"Al(CH3)*": 6.6, "CCHCHCC*": 4.4, "CCC*": 0.13}}}, "optB88-vdW": {"outcomes": {"50 to 650 °C": "no growth of CoAl, with solid C favoured"}, "°C": [100, 150, 200, 250, 300, 350, 400], "Co in a cycle": [0, 0, 0, 0, 0, 0, 0], "Al in a cycle": [0, 0, 0, 0, 0, 0, 0], "Co from the precursor alone, with no sink for its carbon": [0.0071, 0, 0, 0, 0, 0, 0], "Co from the precursor alone, if its residues can form solids, and its carbon graphite, with no barrier": [0.0071, 0, 0, 0, 0, 0, 4.1], "still_changing_in_the_last_cycle": "125 to 150 °C", "C left in broken ligands by its first dose": [7.4, 7.3, 19, 22, 22, 22, 22], "at_400_°C_where_the_cycles_give_no_growth": {"left_on_each_nm2": {"Al(CH3)*": 6.6, "CCHCHCC*": 4.4, "Co*": 0.36, "CCC*": 0.11}, "most_limiting_step": "Al(CH3)* → Al* + CH3*, in the dose and purge of Al(CH3)3. Its barrier on the bare face is 1.37 eV. Made ten times faster both ways, it raises the growth a few cycles later from 1.1e-07 to 9.8e-07, the most of 1 tried that pile up no residue. Over the last 20 of 200 more cycles the mean growth is 7.5e-07 with that haste, and 1.7e-07 without."}}, "RPBE": {"outcomes": {"50 to 650 °C": "no growth of CoAl, with solid C favoured"}, "°C": [100, 150, 200, 250, 300, 350, 400], "Co in a cycle": [0, 0, 0, 0, 0, 0, 0], "Al in a cycle": [0, 0, 0, 0, 0, 0, 0], "Co from the precursor alone, with no sink for its carbon": [0, 0.015, 0, 0, 0, 0, 0], "Co from the precursor alone, if its residues can form solids, and its carbon graphite, with no barrier": [0, 0.015, 0, 0, 0, 0.048, 0.54], "still_changing_in_the_last_cycle": "175 °C", "C left in broken ligands by its first dose": [0, 0.24, 8.0, 14, 14, 14, 14], "at_400_°C_where_the_cycles_give_no_growth": {"left_on_each_nm2": {"Al(CH3)*": 3.2, "CCHCHCC*": 2.5, "CCC*": 2.2, "Co*": 1.7}, "most_limiting_step": "The face is still slowly filling with C, of which the doses remove less than they bring."}}, "rev-vdW-DF2, if every adsorbate crowds every other": {"50 to 650 °C": "no growth of CoAl, with solid C favoured"}}, "one_simulated_cycle": {"about": "Cycle 100 of rev-vdW-DF2's simulation at 400 °C, on each nm². Only the largest amounts are given.", "doses": [{"dose": "CoCp(CO)2", "gases_given_off_less_taken_up": {}, "left_after_its_purge": {"Al(CH3)*": 5.5, "CCHCHCC*": 4.4, "CCC*": 0.42, "Co*": 0.29}, "change_in_solids": {}}, {"dose": "Al(CH3)3", "gases_given_off_less_taken_up": {"CH3(g)": 0.014, "Al(CH3)3(g)": -0.0089}, "left_after_its_purge": {"Al(CH3)*": 5.5, "CCHCHCC*": 4.4, "CCC*": 0.42, "Co*": 0.29}, "change_in_solids": {}}], "atoms_still_piling_up_in_each_cycle": {"H": 0.027, "C": 0.011, "Al": 0.0089}}, "simulated_window_up_to_400_°C": {"rev-vdW-DF2": "none", "r²SCAN+rVV10": "none", "optB88-vdW": "none", "RPBE": "none", "agreement": "No functional has one.", "rev-vdW-DF2, if every adsorbate crowds every other": "none"}}